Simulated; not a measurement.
{"formula": "Ni6InTe2", "space_group": "I4mm", "property": "plasma frequency and Fermi velocity", "method": {"name": "r²SCAN", "program": "The DFT code and BoltzTraP2 26.3.1", "known_error": "In our tests on 28 metals, its plasma frequencies missed the measured ones by 13% in the median and were mostly too high, most of all in the magnets Fe and FeSn, at 1.7 and 2.6 times the measured."}, "notes": ["BoltzTraP2 interpolated the bands from 1296 irreducible k-points. The sums over the Fermi surface are at 300 K, without spin–orbit coupling. The plasma frequency is Drude's, unscreened. All electrons are taken to have one mean free path λ, which isn't calculated. Correlations that make electrons heavier are left out.", "These are the figures of the magnetic order that is given, and can change much with that order."], "caution": "The crystal's structure or ground state is in some doubt; see the notes after the results.", "structure": {"cell": {"a": 3.761, "c": 19.253}, "sites": [["Ni", "2a", 0, 0, 0], ["Ni", "2a", 0, 0, 0.3064], ["Ni", "4b", 0, 0.5, 0.0938], ["Ni", "4b", 0, 0.5, 0.4042], ["In", "2a", 0, 0, 0.4989], ["Te", "2a", 0, 0, 0.1761], ["Te", "2a", 0, 0, 0.8152]], "relaxed_in": "r²SCAN", "starting_structure": "a calculated one, made by putting other elements into a structure from the Materials Project or the Crystallography Open Database and relaxing it with the learned potential PET-OMat"}, "values": {"plasma_frequency_eV": 2.68, "rms_fermi_velocity_1e5_m_per_s": 2.92, "resistivity_times_mean_free_path_1e-16_ohm_m2": 21.3, "lowest_plasma_frequency_eV": 1.58, "highest_plasma_frequency_eV": 3.08, "resistivity_times_mean_free_path_along_best_axis_1e-16_ohm_m2": 16.0, "resistivity_times_mean_free_path_along_worst_axis_1e-16_ohm_m2": 62.0}, "ground_state": {"method": "r²SCAN", "program": "dft", "energy_above_hull_meV_per_atom": 38, "magnetic_order": "antiferromagnetic", "kind_of_order_is_decided_in_this_method": false}, "notes_on_the_results": {"notes": ["The plasma frequency is 3.08 eV in the ab plane and 1.58 along c, with a root mean square of 2.68. On their own k-mesh, these sums have 0.49 states per eV and atom at the Fermi level.", "The resistivity times λ is 16.0 × 10⁻¹⁶ Ω m² in the ab plane and 62.0 along c, with a harmonic mean of 21.3.", "The remaining notes are on the crystal's structure and ground state.", "The magnetic order is undecided, since the lowest states are too close to rank with confidence. DFT often gives a metal weak moments that the real one lacks, so this one's may not be real."]}, "run_times": {"this_property": ["r²SCAN single point with band energies, 18 runs (18 atoms, 392 k-points, spin-polarised): from 42 s (bands at 100 k-points) to 2.3 min (bands at 259 k-points) on 16 vCPUs (AMD EPYC), summing to 30 min.", "BoltzTraP2, band interpolation and Boltzmann transport, 5 runs (18 atoms, 32 bands): from 9 s (44 irreducible k-points) to 31 s (1,296 irreducible k-points) on 4 vCPUs (AMD EPYC), summing to 70 s.", "Together these used 8.0 vCPU-hours."]}}